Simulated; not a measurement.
{"formula": "ZnAu2Cl8", "space_group": "C2/c", "property": "orbital make-up of the electronic states", "method": {"name": "r²SCAN+rVV10, with Löwdin's projections of the states", "program": "our DFT code", "known_error": "In our tests on 61 crystals, our DFT code and VASP agreed within 0.05 eV on a centre and 1 point on a share nine times in ten, but another choice of orbitals often changes a share by 10 to 60% of itself, and typically moves a centre by 0.1 eV, or by 0.3 for an early metal's d and 0.7 for a metal's p."}, "notes": ["Our DFT code projects the states on free atoms' orbitals, made orthogonal by Löwdin's method, and our own script averages over energy, so counts and shares are approximate.", "A shell's centre is the mean energy of the middle 80% of its filled states, over all its element's atoms, and its marks are the means around their 10% and 90% points. Its count includes its share of the bonds, so a formally empty shell has one too.", "In our tests against measurement (in arXiv:1505.05245 and arXiv:2007.11150), r²SCAN put the d states of Zn and Cd 1.6 to 3.2 eV too high.", "Energies are from the valence-band top, and states are counted down to −12 eV, or −17 for Zn 3d and Cl 3p. A shell may have gaps between its marks, so its centre is a mean and needn't be a level. Weight in a distant band can pull a mark far out, and the centre too.", "The shares of the highest filled and the lowest empty state are means over any states that are degenerate with them. Those within 0.3 eV can differ, since a flatter band nearby can outweigh that state.", "The rest of the states lies in shells that aren't named, such as most elements' outer s, or in no orbital, as between the atoms. Most metals' empty p shells aren't projected on, so their neighbours' counts and shares take in part of that weight.", "These states are calculated without spin–orbit coupling, which would split Au 5d.", "The remaining notes are on the crystal's structure and ground state.", "In our tests on compounds of Rh, Ir, Pd, Pt or Au with oxygen or a halogen, the gap in r²SCAN+rVV10 was typically 30 to 50% narrower than HSE06's, which may itself be too wide."], "structure": {"cell": {"a": 16.625, "b": 7.237, "c": 11.998, "beta": 131.26}, "sites": [["Zn", "4e", 0, 0.2413, 0.25], ["Au", "8f", 0.2392, 0.1018, 0.3591], ["Cl", "8f", 0.0827, 0.2121, 0.1402], ["Cl", "8f", 0.1062, 0.5047, 0.4159], ["Cl", "8f", 0.1384, 0.0134, 0.4214], ["Cl", "8f", 0.1654, 0.3023, 0.7049]], "relaxed_in": "r²SCAN+rVV10", "starting_structure": "a guess, made by putting other elements into another crystal's structure, and relaxing or resizing it with learned potentials"}, "values": {"filled_shells": {"Zn 3d": {"electrons_per_atom": 10.0, "centre_eV": -5.26, "lower_mark_eV": -5.7, "upper_mark_eV": -4.2}, "Au 5d": {"electrons_per_atom": 9.0, "centre_eV": -3.67, "lower_mark_eV": -5.6, "upper_mark_eV": -1.0}, "Cl 3p": {"electrons_per_atom": 5.4, "centre_eV": -1.96, "lower_mark_eV": -5.0, "upper_mark_eV": -0.3}}, "shares_within_0.3_eV_of_the_valence_band_top_percent": {"Cl 3p": 86, "Au 5d": 13, "the rest": 1}, "shares_within_0.3_eV_of_the_conduction_band_bottom_percent": {"Cl 3p": 63, "Au 5d": 32, "the rest": 5}, "shares_of_the_highest_filled_state_percent": {"Cl 3p": 82, "Au 5d": 17, "the rest": 1}, "shares_of_the_lowest_empty_state_percent": {"Cl 3p": 62, "Au 5d": 33, "the rest": 5}}, "ground_state": {"method": "r²SCAN+rVV10", "program": "our DFT code", "energy_above_hull_meV_per_atom": 0, "magnetic_order": "none"}, "run_times": {"this_property": ["Our DFT code, r²SCAN+rVV10 single point with density of states (22 atoms, 4×4×4 k-mesh, 9×9×9 k-mesh for the density of states): 2.6 min on 16 vCPUs (Intel Xeon)."]}}